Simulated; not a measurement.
{"material": "amorphous SiO₂/largely crystalline HfO₂ with an oxide layer of 75% Ti and 25% In", "family": "dipole layers between amorphous silica and largely crystalline hafnia", "design": {"dopant": "In", "codopant": "Ti", "share": 75}, "added_cations_1e14_per_cm2": {"In": 1.81, "Ti": 5.44}, "method": "Learned potentials made this structure. NEP89 quenched the two films, and PET-MAD relaxed them, and then, with every mass set to 25 u, melted the middle of the stack at 5000 K, held it at 3200 K for 4.5 ps, cooled it to 1400 K in 9 ps and then to 100 K, and relaxed it. r²SCAN at 500 eV (PAW, Γ point, dipole correction) then relaxed it for up to 12 steps, towards 0.12 eV/Å. Atoms tagged 0 stayed where the potentials put them, and those tagged 2 moved as one body. The undoped stacks' and crystalline oxides' values were calculated beforehand in the DFT code, with the same PAW files. A threshold shift is the vacuum step of a blank, which is the same stack with a layer of HfO₂, less this stack's.", "check_against_measurements": "This method missed its check: for six elements, differences between mean shifts were 0.32 V off, where 0.25 was allowed and predicting no change gives 0.44. That supports a large change's direction, and not its size. The other quantities are unchecked. No measured shift was compared for In. Measured with Ti alone, in other stacks: about +0.25 V for 1 nm of its oxide (Maeng et al., Applied Physics Letters 96, 082905, 2010).", "limits": "There is no silicon channel, gate metal or fixed charge, and the layer was put at the interface by hand. The potentials have no explicit long-range electrostatics. PET-MAD's energies favour large dipoles more than r²SCAN's do, so it probably exaggerates differences between layers. The slab's free faces can set its gap. The melt's height is fixed by an assumed volume for each oxide, which the added thickness mostly repeats.", "note": "This is one small glass. Its step scatters from glass to glass by 0.6 to 1.2 V, depending on the layer, so only the mean of many is a prediction. A state's shares are as the DFT code divides it among the atoms, and another division would give other shares.", "zero_of_the_shifts": "The blank only adds HfO₂ to HfO₂, which should shift nothing, yet its vacuum step lies 0.26 ± 0.05 V from that of the stack with no layer, for an unknown cause. So the zero of these shifts is unsure by about that much, and those from the blank were mostly more negative than the measured ones. This layer's mean shift is negative from the blank and positive from the stack with no layer, so the calculation doesn't show which way it moves a threshold.", "threshold_shift_of_all_cells_V": {"mean": -0.133, "standard_error": 0.06, "cells": 127, "mean_from_the_stack_with_no_layer": 0.128}, "r2SCAN": {"vacuum_step_hafnia_less_silica_eV": -1.627, "slab_gap_eV": 3.488, "highest_filled_state_shares": {"O": 0.94, "Si": 0.0, "Hf": 0.03, "Ti": 0.03, "In": 0.0}, "lowest_empty_state_shares": {"O": 0.2, "Si": 0.01, "Hf": 0.01, "Ti": 0.78, "In": 0.0}, "threshold_shift_V": 0.893, "largest_force_left_eV_per_angstrom": 0.062, "dopants": {"In": {"effective_coordination_number": 4.8, "oxygen_bond_angstrom": 2.125, "share_of_its_oxygens_on_Si": 0.56, "share_of_its_oxygens_on_Hf": 0.56}, "Ti": {"effective_coordination_number": 4.38, "oxygen_bond_angstrom": 1.871, "share_of_its_oxygens_on_Si": 0.48, "share_of_its_oxygens_on_Hf": 0.48}}, "Si_O_Si_bridges": 41, "oxygens_on_one_Si": 14, "O_O_bonds": 0}, "structure_from_the_learned_potentials": {"cell_angstrom": [10.5, 10.5, 29.0], "elements": "O O Si O O O O O O O Si O O O Si Si O O Si Si O O Si Si O O Si O Si Si O Si Si Si Si Si O Si Si O Si O Si O O O O O Si O O O O O O Si O O O O O O O Si O O Si O O O O O O Hf Hf Hf O O O Hf O O O O O Hf O O O Hf Hf Hf O O O Hf O O O O O Hf O O O O O O O Hf O O O O Hf O Hf O O Hf Hf O O O Hf O O O O O Hf O Hf Hf Hf Hf O Hf O O O Hf O Hf O Ti O O O Ti O O Ti Ti Ti In O O O O O O In Ti O O O", "tags": "10100010110100101111011010000011100011111111101011110000100000100001011122112221211122111112122221211212212122121111121221112222222111121112222111111111111111111111111", "positions_angstrom": [[8.376, 8.807, 10.007], [10.096, 2.97, 6.097], [1.095, 9.692, 11.394], [10.276, 7.886, 8.22], [8.275, 9.634, 7.577], [0.673, 5.413, 7.339], [8.113, 4.464, 10.439], [6.567, 9.819, 5.432], [1.088, 6.374, 9.769], [1.049, 0.322, 12.576], [7.968, 6.648, 6.446], [5.875, 6.14, 13.097], [10.433, 0.871, 7.642], [6.603, 4.826, 8.438], [6.284, 7.187, 11.961], [10.237, 1.318, 6.087], [2.041, 6.011, 14.278], [1.362, 2.746, 17.638], [7.511, 1.173, 11.213], [2.129, 5.552, 10.675], [8.426, 7.992, 5.59], [3.484, 2.224, 11.157], [6.372, 4.902, 14.006], [3.906, 7.888, 7.996], [3.397, 6.485, 11.033], [9.047, 0.356, 5.462], [1.273, 0.52, 8.472], [5.052, 3.951, 6.616], [8.095, 9.594, 5.964], [8.754, 8.41, 8.529], [5.612, 3.897, 10.884], [3.743, 8.07, 10.992], [3.09, 2.728, 9.677], [2.573, 0.771, 5.933], [4.541, 2.48, 7.067], [5.128, 10.182, 6.097], [2.488, 8.898, 11.577], [0.702, 5.604, 13.448], [8.708, 8.9, 11.574], [7.72, 7.882, 12.348], [6.596, 4.886, 10.072], [5.096, 8.293, 11.856], [2.274, 6.652, 15.757], [2.634, 4.277, 9.832], [1.234, 5.278, 11.972], [2.347, 10.496, 7.368], [5.938, 1.0, 10.964], [4.578, 6.407, 7.847], [9.059, 3.241, 9.975], [9.948, 3.068, 11.357], [6.404, 6.432, 10.537], [8.299, 1.773, 9.916], [7.896, 7.128, 8.015], [5.435, 1.147, 6.779], [3.135, 2.264, 6.271], [9.962, 4.317, 7.059], [8.218, 10.406, 12.004], [4.354, 2.448, 8.674], [2.32, 7.533, 7.757], [6.473, 6.124, 6.089], [8.878, 5.3, 6.336], [1.109, 0.936, 5.252], [4.045, 8.523, 9.468], [0.96, 6.769, 8.232], [9.624, 3.639, 8.506], [4.681, 8.892, 6.982], [5.628, 5.337, 7.24], [1.82, 1.925, 9.081], [3.78, 10.468, 5.173], [10.304, 8.731, 11.713], [0.123, 4.121, 13.936], [0.978, 10.132, 9.811], [5.812, 5.687, 21.816], [7.067, 2.185, 23.398], [8.605, 0.25, 18.56], [5.436, 2.127, 19.664], [8.535, 5.689, 22.003], [5.812, 2.185, 21.816], [5.775, 0.436, 23.773], [3.262, 3.981, 17.954], [5.773, 7.442, 23.772], [9.967, 7.519, 20.222], [3.964, 0.191, 15.896], [9.955, 0.412, 20.169], [0.52, 3.937, 23.764], [9.651, 7.437, 22.291], [4.566, 1.334, 13.418], [10.101, 5.769, 18.344], [8.802, 7.616, 16.481], [2.463, 1.128, 16.865], [7.746, 0.17, 14.847], [7.069, 9.184, 23.398], [5.163, 9.006, 17.718], [3.287, 2.188, 22.012], [5.815, 9.182, 21.814], [9.649, 3.937, 22.29], [0.521, 0.436, 23.765], [9.848, 3.919, 20.142], [8.537, 9.186, 22.004], [7.516, 5.962, 18.801], [6.786, 0.732, 19.095], [4.399, 7.44, 22.302], [6.827, 3.562, 19.068], [8.216, 7.435, 23.821], [2.961, 3.937, 23.824], [4.987, 7.419, 20.134], [5.773, 3.939, 23.773], [1.702, 0.461, 18.857], [8.214, 3.937, 23.816], [1.812, 9.186, 23.398], [1.965, 7.567, 19.487], [0.519, 7.437, 23.765], [4.557, 5.425, 18.021], [3.934, 2.086, 18.368], [5.685, 5.551, 19.581], [5.362, 3.648, 13.788], [8.835, 7.419, 18.484], [0.563, 5.681, 21.808], [7.503, 2.279, 12.417], [1.813, 5.685, 23.396], [7.068, 5.687, 23.397], [3.604, 7.57, 15.777], [10.143, 9.137, 18.153], [1.44, 1.932, 15.121], [9.65, 0.438, 22.292], [3.284, 9.19, 22.012], [2.96, 0.438, 23.827], [3.285, 5.689, 22.01], [0.56, 2.185, 21.81], [8.216, 0.436, 23.819], [4.401, 0.438, 22.303], [1.071, 10.258, 16.042], [8.658, 4.142, 18.442], [0.943, 9.242, 19.715], [5.698, 9.264, 19.602], [4.401, 3.94, 22.301], [3.601, 2.896, 16.107], [0.598, 2.264, 19.534], [6.314, 9.302, 15.01], [0.562, 9.182, 21.81], [8.533, 2.186, 22.004], [1.814, 2.187, 23.396], [2.959, 7.437, 23.825], [0.947, 5.883, 19.784], [6.567, 1.642, 15.435], [5.11, 2.374, 11.927], [8.566, 10.448, 16.605], [2.097, 5.268, 16.694], [6.65, 5.438, 15.493], [10.253, 8.902, 16.115], [0.983, 7.58, 16.12], [7.665, 8.898, 19.201], [4.897, 2.142, 14.943], [0.448, 0.619, 14.285], [9.081, 3.153, 12.986], [8.646, 5.922, 15.225], [9.202, 4.256, 16.472], [7.939, 4.523, 13.53], [9.998, 6.593, 13.816], [1.923, 4.133, 19.57], [4.541, 3.95, 20.212], [9.672, 9.611, 14.476], [0.659, 3.734, 15.919], [4.78, 9.03, 15.988], [9.385, 2.158, 18.38], [4.549, 0.314, 20.247], [9.382, 1.663, 14.149]]}, "structure_after_r2SCAN": {"cell_angstrom": [10.5, 10.5, 29.0], "elements": "O O Si O O O O O O O Si O O O Si Si O O Si Si O O Si Si O O Si O Si Si O Si Si Si Si Si O Si Si O Si O Si O O O O O Si O O O O O O Si O O O O O O O Si O O Si O O O O O O Hf Hf Hf O O O Hf O O O O O Hf O O O Hf Hf Hf O O O Hf O O O O O Hf O O O O O O O Hf O O O O Hf O Hf O O Hf Hf O O O Hf O O O O O Hf O Hf Hf Hf Hf O Hf O O O Hf O Hf O Ti O O O Ti O O Ti Ti Ti In O O O O O O In Ti O O O", "tags": "10100010110100101111011010000011100011111111101011110000100000100001011122112221211122111112122221211212212122121111121221112222222111121112222111111111111111111111111", "positions_angstrom": [[8.45, 8.86, 10.016], [10.096, 2.97, 6.097], [1.259, 9.633, 11.352], [10.276, 7.886, 8.22], [8.275, 9.634, 7.577], [0.673, 5.413, 7.339], [8.156, 4.376, 10.445], [6.567, 9.819, 5.432], [1.143, 6.346, 9.761], [1.316, 0.318, 12.471], [7.968, 6.648, 6.446], [6.136, 6.074, 13.116], [10.433, 0.871, 7.642], [6.603, 4.826, 8.438], [6.457, 7.136, 11.965], [10.237, 1.318, 6.087], [2.509, 5.982, 14.246], [2.003, 2.713, 17.606], [7.781, 1.169, 11.337], [2.248, 5.554, 10.62], [8.426, 7.992, 5.59], [3.575, 2.145, 11.151], [6.771, 4.884, 14.002], [3.906, 7.888, 7.996], [3.57, 6.436, 10.892], [9.047, 0.356, 5.462], [1.273, 0.52, 8.472], [5.052, 3.951, 6.616], [8.095, 9.594, 5.964], [8.754, 8.41, 8.529], [5.673, 3.895, 10.897], [3.898, 8.019, 10.965], [3.111, 2.683, 9.695], [2.573, 0.771, 5.933], [4.541, 2.48, 7.067], [5.128, 10.182, 6.097], [2.617, 8.788, 11.576], [1.101, 5.626, 13.503], [8.86, 8.86, 11.568], [7.912, 7.8, 12.323], [6.666, 4.857, 10.062], [5.239, 8.216, 11.864], [2.862, 6.614, 15.713], [2.685, 4.232, 9.831], [1.471, 5.343, 11.989], [2.347, 10.496, 7.368], [6.211, 1.069, 11.028], [4.578, 6.407, 7.847], [9.201, 3.236, 10.008], [10.2, 3.219, 11.327], [6.537, 6.403, 10.533], [8.598, 1.698, 10.031], [7.896, 7.128, 8.015], [5.435, 1.147, 6.779], [3.135, 2.264, 6.271], [9.962, 4.317, 7.059], [8.392, 10.34, 12.13], [4.354, 2.448, 8.674], [2.32, 7.533, 7.757], [6.473, 6.124, 6.089], [8.878, 5.3, 6.336], [1.109, 0.936, 5.252], [4.136, 8.54, 9.454], [0.96, 6.769, 8.232], [9.624, 3.639, 8.506], [4.681, 8.892, 6.982], [5.628, 5.337, 7.24], [1.814, 1.912, 9.116], [3.78, 10.468, 5.173], [10.452, 8.704, 11.685], [0.549, 4.126, 13.97], [1.09, 10.065, 9.78], [6.617, 5.639, 21.798], [7.872, 2.137, 23.38], [9.308, 0.19, 18.525], [6.138, 2.076, 19.62], [9.34, 5.641, 21.985], [6.618, 2.137, 21.797], [6.58, 0.388, 23.754], [3.943, 3.931, 17.877], [6.578, 7.394, 23.754], [10.728, 7.482, 20.2], [4.562, 0.118, 15.903], [10.712, 0.357, 20.146], [1.325, 3.889, 23.746], [10.456, 7.389, 22.272], [4.855, 1.309, 13.409], [10.808, 5.71, 18.326], [9.395, 7.575, 16.505], [3.029, 1.061, 16.784], [8.31, 0.109, 14.813], [7.874, 9.136, 23.38], [5.84, 8.928, 17.698], [4.092, 2.14, 21.994], [6.62, 9.134, 21.796], [10.454, 3.889, 22.272], [1.326, 0.388, 23.747], [10.61, 3.869, 20.128], [9.342, 9.138, 21.986], [8.226, 5.907, 18.8], [7.485, 0.681, 19.021], [5.204, 7.392, 22.284], [7.53, 3.514, 19.045], [9.021, 7.387, 23.802], [3.766, 3.889, 23.806], [5.728, 7.369, 20.12], [6.578, 3.891, 23.755], [2.4, 0.392, 18.763], [9.019, 3.889, 23.798], [2.617, 9.138, 23.379], [2.68, 7.511, 19.412], [1.324, 7.389, 23.747], [5.255, 5.358, 17.986], [4.644, 2.072, 18.324], [6.384, 5.495, 19.542], [5.802, 3.594, 13.791], [9.544, 7.359, 18.494], [1.368, 5.633, 21.79], [7.935, 2.258, 12.522], [2.618, 5.637, 23.378], [7.873, 5.639, 23.379], [4.214, 7.497, 15.709], [10.822, 9.085, 18.109], [1.974, 1.925, 15.056], [10.455, 0.39, 22.274], [4.09, 9.142, 21.994], [3.766, 0.39, 23.809], [4.09, 5.641, 21.992], [1.365, 2.137, 21.792], [9.021, 0.388, 23.801], [5.206, 0.39, 22.285], [1.61, 10.253, 15.964], [9.353, 4.076, 18.46], [1.652, 9.176, 19.663], [6.43, 9.215, 19.567], [5.206, 3.891, 22.282], [4.16, 2.822, 16.056], [1.309, 2.203, 19.51], [6.893, 9.219, 14.986], [1.367, 9.134, 21.792], [9.338, 2.138, 21.985], [2.619, 2.138, 23.378], [3.764, 7.389, 23.807], [1.676, 5.826, 19.745], [7.109, 1.572, 15.342], [5.212, 2.358, 11.889], [9.164, 10.408, 16.577], [2.736, 5.234, 16.65], [7.067, 5.418, 15.488], [10.831, 8.85, 16.057], [1.617, 7.576, 16.12], [8.394, 8.851, 19.224], [5.421, 2.066, 14.899], [0.935, 0.624, 14.24], [9.486, 3.174, 13.018], [9.068, 5.875, 15.289], [9.762, 4.215, 16.478], [8.349, 4.564, 13.51], [10.438, 6.628, 13.945], [2.664, 4.092, 19.52], [5.293, 3.898, 20.218], [10.212, 9.569, 14.439], [1.242, 3.72, 15.906], [5.387, 8.957, 15.983], [10.084, 2.1, 18.384], [5.293, 0.266, 20.23], [9.871, 1.644, 14.157]]}, "run_times": ["melt and quench of 2 cells with the learned potential PET-MAD, 64 runs (167 atoms): 2,274 to 6,223 s each on 4 vCPUs (AMD EPYC, Intel Xeon).", "r²SCAN relaxation, 128 runs (167 atoms): 106 to 886 s each on 16 vCPUs (AMD EPYC, Intel Xeon).", "HSE06 single point, 4 runs (167 atoms): 436 to 831 s each on 16 vCPUs (AMD EPYC, Intel Xeon)."]}